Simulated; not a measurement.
{"series": "Capture at the levels of Al_Hf–Nb_Hf in monoclinic HfO₂", "what_changes": "the charge", "about": "These values are gathered from the members' own records, and the series may have further members that aren't given here. A pair of members is compared in the methods that have both. The methods disagree on it if two put it in opposite orders, each by more than any stated margin, and it's otherwise too close to tell if one is within that margin. Signs are counted likewise. A percentage is null where the mean size is within the margin. Agreement between methods doesn't show that they're right.", "quantities": [{"quantity": "the level above the valence band, in eV", "methods_and_checks": ["DFT, in supercells of 120 to 224 sites, with the screened hybrid HSE06, r²SCAN with 1/ε∞ of exact exchange (DD-r²SCAN), the middle-range hybrid HISS and plain r²SCAN. Each has its own band edges and its own curves, along the line between the two charges' minima. A small v is a vacancy. HSE06's levels passed their lab check, missing 55 measured ones, mostly in Si, Ge and GaN, by 0.13 eV on average (10% of the gap), while HISS's and r²SCAN's failed it. HSE06's differences within a host missed by 0.14 eV, nearly their own mean size, its only three in oxides were about 0.4 eV too shallow, and no gate oxide or silicon nitride was checked."], "members": [{"member": "(+1/0)", "note": "Its own record has further notes. The search for starts, in HSE06 or r²SCAN, met a state well under its own lowest Al_Hf–Nb_Hf(+1), at this charge or another, in which the host had rearranged further or another defect had formed. That state wasn't taken as a start.", "HSE06": 0.65, "DD-r²SCAN": 1.17, "HISS": 1.21, "r²SCAN": 0.01}, {"member": "(0/-1)", "note": "Its own record has further notes.", "HSE06": 4.1, "DD-r²SCAN": 4.46, "HISS": 4.49, "r²SCAN": 3.46}, {"member": "(-1/-2)", "note": "Its own record has further notes.", "HSE06": 4.65, "DD-r²SCAN": 5.0, "HISS": 5.17, "r²SCAN": 3.88}], "agreement": {"margin": 0.03, "all methods": {"on_each_member's_sign": {"disagree": 0}, "on_each_pair's_order": {"agree": 3, "disagree": 0}}, "DD-r²SCAN against HSE06": {"on_each_member's_sign": {"agree": 3, "disagree": 0}, "on_each_pair's_order": {"agree": 3, "disagree": 0}, "mean_difference": 0.41, "mean_absolute_difference_as_percent_of_the_mean_size": 13.1, "mean_absolute_difference_in_changes_between_members_as_percent_of_their_mean_size": 4.3}, "HISS against HSE06": {"on_each_member's_sign": {"agree": 3, "disagree": 0}, "on_each_pair's_order": {"agree": 3, "disagree": 0}, "mean_difference": 0.49, "mean_absolute_difference_as_percent_of_the_mean_size": 15.6, "mean_absolute_difference_in_changes_between_members_as_percent_of_their_mean_size": 4.2}, "r²SCAN against HSE06": {"on_each_member's_sign": {"disagree": 0}, "on_each_pair's_order": {"agree": 3, "disagree": 0}, "mean_difference": -0.683, "mean_absolute_difference_as_percent_of_the_mean_size": 21.8, "mean_absolute_difference_in_changes_between_members_as_percent_of_their_mean_size": 3.3}}}, {"quantity": "the mean of the two charges' relaxation energies, in eV", "methods_and_checks": ["DFT, in supercells of 120 to 224 sites, with the screened hybrid HSE06, r²SCAN with 1/ε∞ of exact exchange (DD-r²SCAN), the middle-range hybrid HISS and plain r²SCAN. Each has its own band edges and its own curves, along the line between the two charges' minima. A small v is a vacancy. These missed their lab check: 20 in HSE06, mostly in GaN, were too large by 0.17 eV on average (53% of their mean), as an offset and not a factor, though changes within a host were good to 28%."], "members": [{"member": "(+1/0)", "note": "Its own record has further notes. HSE06's, DD-r²SCAN's, HISS's and r²SCAN's rest on an extended curve.", "HSE06": 1.24, "DD-r²SCAN": 1.41, "HISS": 1.56}, {"member": "(0/-1)", "note": "Its own record has further notes.", "HSE06": 0.92, "DD-r²SCAN": 0.96, "HISS": 1.01, "r²SCAN": 0.83}, {"member": "(-1/-2)", "note": "Its own record has further notes.", "HSE06": 0.89, "DD-r²SCAN": 0.94, "HISS": 0.99, "r²SCAN": 0.79}]}, {"quantity": "the classical barrier to capturing an electron, in eV, where the level is in the gap and the curves give one under 2.5", "methods_and_checks": ["DFT, in supercells of 120 to 224 sites, with the screened hybrid HSE06, r²SCAN with 1/ε∞ of exact exchange (DD-r²SCAN), the middle-range hybrid HISS and plain r²SCAN. Each has its own band edges and its own curves, along the line between the two charges' minima. A small v is a vacancy. These missed their lab check: half of 16 in HSE06 were 0.12 to 2.3 eV where the measured activation energy is under 0.09, so a high one doesn't show that the real capture is slow."], "members": [{"member": "(+1/0)", "note": "Its own record has further notes. HSE06's is over 2.5."}, {"member": "(0/-1)", "note": "Its own record has further notes. DD-r²SCAN's and r²SCAN's rest on an extended curve.", "r²SCAN": 0.03}, {"member": "(-1/-2)", "note": "Its own record has further notes.", "HSE06": 0.01, "HISS": 0.05, "r²SCAN": 0.0}]}, {"quantity": "the classical barrier to capturing a hole, in eV, where the level is in the gap and the curves give one under 2.5", "methods_and_checks": ["DFT, in supercells of 120 to 224 sites, with the screened hybrid HSE06, r²SCAN with 1/ε∞ of exact exchange (DD-r²SCAN), the middle-range hybrid HISS and plain r²SCAN. Each has its own band edges and its own curves, along the line between the two charges' minima. A small v is a vacancy. These missed their lab check: half of 16 in HSE06 were 0.12 to 2.3 eV where the measured activation energy is under 0.09, so a high one doesn't show that the real capture is slow."], "members": [{"member": "(+1/0)", "note": "Its own record has further notes. HSE06's, DD-r²SCAN's, HISS's and r²SCAN's rest on an extended curve.", "HSE06": 0.06, "DD-r²SCAN": 0.01, "HISS": 0.02}, {"member": "(0/-1)", "note": "Its own record has further notes. HSE06's is over 2.5."}, {"member": "(-1/-2)", "note": "Its own record has further notes. HSE06's is over 2.5."}]}]}